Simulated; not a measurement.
{"formula": "Na3Sr3Bi2P", "space_group": "P-62m", "property": "band gap", "method": {"name": "HSE06, without phonons or spin–orbit coupling, but for the values that name the coupling", "program": "dft", "known_error": "In our tests on 56 compounds of Tl, Pb or Bi, HSE06 without spin–orbit coupling missed the measured gap by 0.5 eV on average, and was usually too wide."}, "notes": ["The change that spin–orbit coupling makes to the gap is from HSE06 made self-consistent with it.", "In our tests on 16 gaps under 4 eV, HSE06 with the coupling was 0.2 eV narrower than measured on average, and it can be 1 eV narrower in an ionic crystal."], "values": {"band_gap_eV": 1.14, "gap_type": "direct", "valence_top_at": "Γ", "conduction_bottom_at": "Γ", "least_direct_gap_eV": 1.14, "band_gap_with_spin_orbit_eV": 0.82, "least_direct_gap_with_spin_orbit_eV": 0.82}, "structure": {"cell": {"a": 8.138, "c": 4.786}, "sites": [["Na", "3f", 0.2291, 0, 0], ["Sr", "3g", 0.6077, 0, 0.5], ["Bi", "2c", "1/3", "2/3", 0], ["P", "1b", 0, 0, 0.5]], "relaxed_in": "r²SCAN+rVV10", "starting_structure": "a calculated one, made by putting other elements into a structure from the Materials Project or the Crystallography Open Database and relaxing it with the learned potential PET-OMat"}, "ground_state": {"method": "r²SCAN+rVV10", "program": "dft", "energy_above_hull_meV_per_atom": 25, "band_gap_eV": 1.12, "band_gap_with_spin_orbit_eV": 0.84, "magnetic_order": "none"}, "run_times": {"this_property": ["HSE06 single point with band energies (9 atoms, 96 k-points, bands at 3 k-points): 61 s on 16 vCPUs (Intel Xeon).", "HSE06 single point (9 atoms, 16 k-points): 6 s on 16 vCPUs (AMD EPYC).", "HSE06+SOC single point (9 atoms, 16 k-points): 31 s on 16 vCPUs (AMD EPYC).", "Together these used 26 vCPU-minutes."]}}